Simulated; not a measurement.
{"formula": "Na14Mg2O9", "space_group": "P-3", "property": "orbital make-up of the electronic states", "method": {"name": "r²SCAN, with Löwdin's projections of the states", "program": "our DFT code", "known_error": "In our tests on 61 crystals, our DFT code and VASP agreed within 0.05 eV on a centre and 1 point on a share nine times in ten, but another choice of orbitals often changes a share by 10 to 60% of itself, and typically moves a centre by 0.1 eV, or by 0.3 for an early metal's d and 0.7 for a metal's p."}, "notes": ["Our DFT code projects the states on free atoms' orbitals, made orthogonal by Löwdin's method, and our own script averages over energy, so counts and shares are approximate.", "A shell's centre is the mean energy of the middle 80% of its filled states, over all its element's atoms, and its marks are the means around their 10% and 90% points. Its count includes its share of the bonds, so a formally empty shell has one too.", "What a shell has below the lowest energy that is counted, as in the 2s bands of N, O and F, is left out, so its count can be short.", "Energies are from the valence-band top, and states are counted down to −12 eV. A shell may have gaps between its marks, so its centre is a mean and needn't be a level. Weight in a distant band can pull a mark far out, and the centre too.", "The shares of the highest filled and the lowest empty state are means over any states that are degenerate with them. Those within 0.3 eV can differ, since a flatter band nearby can outweigh that state.", "The remaining notes are on the crystal's structure and ground state.", "The gap in r²SCAN is typically 20 to 30% too narrow, by our tests."], "caution": "Some of these results are doubtful; see the notes after them.", "values": {"filled_shells": {"O 2p": {"electrons_per_atom": 5.4, "centre_eV": -0.73, "lower_mark_eV": -1.7, "upper_mark_eV": -0.1}}, "shares_within_0.3_eV_of_the_valence_band_top_percent": {"O 2p": 97, "the rest": 3}, "shares_within_0.3_eV_of_the_conduction_band_bottom_percent": {"O 2p": 5, "the rest": 95}, "shares_of_the_highest_filled_state_percent": {"O 2p": 97, "the rest": 3}, "shares_of_the_lowest_empty_state_percent": {"the rest": 100}}, "structure": {"cell": {"a": 6.566, "c": 9.259}, "sites": [["Na", "2c", 0, 0, 0.2517], ["Na", "6g", 0.0412, 0.3614, 0.0908], ["Na", "6g", 0.0696, 0.6927, 0.4088], ["Mg", "2d", "1/3", "2/3", 0.7377], ["O", "1a", 0, 0, 0], ["O", "2d", "1/3", "2/3", 0.9542], ["O", "6g", 0.0607, 0.6954, 0.6642]], "relaxed_in": "r²SCAN", "starting_structure": "a calculated one from the Alexandria database"}, "ground_state": {"method": "r²SCAN", "program": "our DFT code", "energy_above_hull_meV_per_atom": 3, "magnetic_order": "none"}, "notes_on_the_results": {"notes": ["The rest of the states lies in shells that aren't named, such as most elements' outer s, or in no orbital, as between the atoms. At the conduction-band bottom it is so large that the named shells are a poor description. Most metals' empty p shells aren't projected on, so their neighbours' counts and shares take in part of that weight."]}, "run_times": {"this_property": ["Our DFT code, r²SCAN single point with density of states (25 atoms, 75 k-points, 600-point k-mesh for the density of states): 35 s on 16 vCPUs (Intel Xeon)."]}}